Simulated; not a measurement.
{"formula": "SrCa2(PO4)2", "space_group": "R-3m", "property": "effective masses", "method": {"name": "r²SCAN without spin–orbit coupling or phonons, as the bare bands' conductivity masses, averaged over each edge's carriers at 300 K", "program": "The DFT code and BoltzTraP2 26.3.1", "known_error": "We have no test on bands as narrow as its holes', whose masses depend strongly on the functional, and whose real carriers often hop as small polarons, while in our tests the electrons' masses of 12 semiconductors were 8% off HSE06's."}, "notes": ["A carrier's mass is the harmonic mean over directions.", "The distance to the next band is the least at one k-point, among the states within 0.1 eV of the edge.", "Coordinates of k are in the reciprocal axes of the conventional cell.", "The remaining notes are on the crystal's structure and ground state.", "The gap in r²SCAN is typically 20 to 30% too narrow, by our tests."], "caution": "Some of these results are doubtful; see the notes after them.", "structure": {"cell": {"a": 5.281, "c": 19.035}, "sites": [["Sr", "3a", 0, 0, 0], ["Ca", "6c", 0, 0, 0.2051], ["P", "6c", 0, 0, 0.408], ["O", "6c", 0, 0, 0.3272], ["O", "18h", 0.1587, 0.8413, 0.5643]], "relaxed_in": "r²SCAN", "starting_structure": "a calculated one, made by putting other elements into a structure from the Materials Project or the Crystallography Open Database and relaxing it with the learned potential PET-OMat"}, "values": {"electron_mass_mₑ": 1.6, "electron_masses_by_direction_mₑ": {"in the ab plane": 1.8, "along c": 1.4}, "electron_density_of_states_mass_mₑ": 2.9, "effective_density_of_conduction_states_at_300_K_per_cm3": 1.3e+20, "conduction_bottom_at": "zone-boundary point k = (0, 0, 1.5)", "distance_to_the_next_conduction_band_eV": 0.0, "hole_mass_mₑ": 3.3, "hole_masses_by_direction_mₑ": {"in the ab plane": 4.3, "along c": 2.2}, "hole_density_of_states_mass_mₑ": 6.2, "effective_density_of_valence_states_at_300_K_per_cm3": 3.9e+20, "valence_top_at": "zone-boundary point k = (0, 0, 1.5)", "distance_to_the_next_valence_band_eV": 0.0}, "ground_state": {"method": "r²SCAN", "program": "dft", "energy_above_hull_meV_per_atom": 21, "magnetic_order": "none"}, "notes_on_the_results": {"notes": ["Two bands meet at the conduction bottom, to within 5 meV.", "Two bands meet at the valence top, to within 5 meV.", "HSE06 puts the conduction bottom at Γ, so the electrons' masses may differ from these.", "HSE06 puts the valence top at Γ, so the holes' masses may differ from these."]}, "run_times": {"this_property": ["r²SCAN single point with band energies (13 atoms, 108 k-points, bands at 40 k-points): 12 s on 4 vCPUs (AMD EPYC).", "r²SCAN single point with band energies, 4 runs (13 atoms, 108 k-points): from 5 s (bands at 134 k-points) to 8 s (bands at 320 k-points) on 16 vCPUs (AMD EPYC), summing to 27 s.", "BoltzTraP2, band interpolation and Boltzmann transport (13 atoms, 9 bands, 316 irreducible k-points): 10 s on 4 vCPUs (Intel Xeon).", "Together these used 8.7 vCPU-minutes."]}}